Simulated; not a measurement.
{"formula": "BaPt2Sb2", "space_group": "C2/m", "property": "electric field gradients and quadrupole couplings", "method": {"name": "r²SCAN", "program": "dft", "known_error": "These runs use's own PAW data, which differ from the ground state's."}, "notes": ["The gradients are for atoms at rest. Vzz is the tensor's principal value of largest size. A coupling is the size of eQVzz/h, for the isotope's tabulated quadrupole moment Q (Stone, IAEA, INDC(NDS)-0833, 2021). A site's number counts its element's sites in the structure's order.", "Spin–orbit coupling is left out, which can move the gradients at and beside Pt and Sb. In our tests it moved some heavy elements' by next to nothing, and Bi's in Bi₂Se₃ by over half."], "caution": "Some of these results are doubtful; see the notes after them.", "values": {"sites": {"Ba": {"Vzz_1e21_V_per_m2": -2.9, "asymmetry": 0.7, "isotope": "137Ba", "quadrupole_coupling_size_MHz": 16.6, "highest_NQR_line_MHz": 8.93}, "Pt1": {"Vzz_1e21_V_per_m2": -9.23, "asymmetry": 0.43, "Vzz_axis": "along b (towards a neighbouring Pt)"}, "Pt2": {"Vzz_1e21_V_per_m2": -2.04, "asymmetry": 0.11, "Vzz_axis": "along c (towards a neighbouring Sb)"}, "Sb1": {"Vzz_1e21_V_per_m2": -18.9, "asymmetry": 0.01, "isotope": "121Sb", "quadrupole_coupling_size_MHz": 248, "highest_NQR_line_MHz": 74.4}, "Sb2": {"Vzz_1e21_V_per_m2": 4.01, "asymmetry": 0.04, "isotope": "121Sb", "quadrupole_coupling_size_MHz": 52.7, "highest_NQR_line_MHz": 15.8}}}, "structure": {"cell": {"a": 6.792, "b": 6.809, "c": 10.544, "beta": 91.49}, "sites": [["Ba", "4i", 0.2452, 0, 0.2459], ["Pt", "4g", 0, 0.2126, 0], ["Pt", "4i", 0.2532, 0, 0.6198], ["Sb", "4h", 0, 0.2502, 0.5], ["Sb", "4i", 0.2769, 0, 0.8805]], "relaxed_in": "r²SCAN", "starting_structure": "a calculated one from the Open Quantum Materials Database"}, "ground_state": {"method": "r²SCAN", "program": "dft", "energy_above_hull_meV_per_atom": 0, "magnetic_order": "none"}, "notes_on_the_results": {"notes": ["At Pt2, a coarser mesh of k-points changes the gradient by 8%.", "By Löwdin's projections in the DFT code, Pt1's d orbitals hold 9.12 electrons, and dxy + dx²−y² − (dxz + dyz)/2 − dz² is +0.05, with z along the axis of Vzz; Pt2's d orbitals hold 9.08 electrons, and dxy + dx²−y² − (dxz + dyz)/2 − dz² is −0.08, with z along the axis of Vzz. These counts move charge from anions to cations, so they compare only between sites with like neighbours, and to about 0.03 electron. A positive imbalance makes Vzz more positive, but uneven p orbitals, which aren't counted, often outweigh it.", "The gradient at Pt1 and Pt2 is what is left of large parts that cancel.", "At Ba, Sb1 and Sb2, a coarser mesh of k-points may change the gradient by up to a quarter, or by 0.04 × 10²¹ V/m² where it is small.", "We haven't compared a gradient at Pt1 and Pt2 with measurement, so the known error doesn't cover it."]}, "run_times": {"this_property": ["r²SCAN single point with electric field gradients (10 atoms, 1,690 k-points): 1.9 min on 16 vCPUs (Intel Xeon).", "r²SCAN single point with electric field gradients on a coarser k-mesh as a check (10 atoms, 768 k-points): 3.5 min on 4 vCPUs (Intel Xeon).", "r²SCAN single point (10 atoms, 384 k-points): 19 s on 16 vCPUs (AMD EPYC).", "Together these used 49 vCPU-minutes."]}}